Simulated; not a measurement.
{"formula": "La2Rh3AlSi4", "space_group": "P-4m2", "property": "orbital make-up of the electronic states", "method": {"name": "r²SCAN, with Löwdin's projections of the states", "program": "our DFT code", "known_error": "In our tests on 61 crystals, our DFT code and VASP agreed within 0.05 eV on a centre and 1 point on a share nine times in ten, but another choice of orbitals often changes a share by 10 to 60% of itself, and typically moves a centre by 0.1 eV, or by 0.3 for an early metal's d and 0.7 for a metal's p."}, "notes": ["Our DFT code projects the states on free atoms' orbitals, made orthogonal by Löwdin's method, and our own script averages over energy, so counts and shares are approximate.", "A shell's centre is the mean energy of the middle 80% of its filled states, over all its element's atoms, and its marks are the means around their 10% and 90% points. Its count includes its share of the bonds, so a formally empty shell has one too.", "Energies are from the Fermi level, and states are counted down to −12 eV, or −17 for La 5d, Al 3p and Si 3p. A shell may have gaps between its marks, so its centre is a mean and needn't be a level. Weight in a distant band can pull a mark far out, and the centre too.", "Densities of states are of both spins, and are converged to about 5%, except beside narrow peaks and in dips. Those at the Fermi level are averaged over about 0.1 eV, so beside a steep edge they take in its tail.", "The rest of the states lies in shells that aren't named, such as most elements' outer s, or in no orbital, as between the atoms. Most metals' empty p shells aren't projected on, so their neighbours' counts and shares take in part of that weight.", "The d shell of La is wide enough to take in part of the neighbours' states, so its weight in the filled states and at the Fermi level can be too high.", "The f shell of La is empty in the free atom, so its count is mixed in from other states, and its weight in the filled states and at the Fermi level depends much on the projection."], "values": {"filled_shells": {"La 5d": {"electrons_per_atom": 2.2, "centre_eV": -2.65, "lower_mark_eV": -7.7, "upper_mark_eV": -0.3}, "La 4f": {"electrons_per_atom": 0.2, "centre_eV": -1.87, "lower_mark_eV": -5.3, "upper_mark_eV": -0.2}, "Rh 4d": {"electrons_per_atom": 8.4, "centre_eV": -2.79, "lower_mark_eV": -4.9, "upper_mark_eV": -1.0}, "Al 3p": {"electrons_per_atom": 2.1, "centre_eV": -4.2, "lower_mark_eV": -9.4, "upper_mark_eV": -0.9}, "Si 3p": {"electrons_per_atom": 2.8, "centre_eV": -3.34, "lower_mark_eV": -6.8, "upper_mark_eV": -0.5}}, "states_at_the_fermi_level_per_eV_per_atom": 0.5, "mean_states_per_eV_per_atom_in_ranges_from_the_fermi_level": {"−1.5 to 0 eV": 0.66, "−0.3 to 0 eV": 0.64, "0 to 0.3 eV": 0.43, "0 to 1.5 eV": 0.34}, "shares_at_the_fermi_level_percent": {"Si 3p": 30, "Rh 4d": 29, "La 5d": 25, "Al 3p": 4, "La 4f": 3, "the rest": 9}, "states_at_the_fermi_level_per_eV_per_atom_of_its_element": {"La 5d": 0.62, "La 4f": 0.082, "Rh 4d": 0.48, "Al 3p": 0.2, "Si 3p": 0.38}}, "structure": {"cell": {"a": 4.19, "c": 10.227}, "sites": [["La", "2g", 0, 0.5, 0.2579], ["Rh", "1a", 0, 0, 0], ["Rh", "2g", 0, 0.5, 0.619], ["Al", "1b", 0.5, 0.5, 0], ["Si", "1c", 0.5, 0.5, 0.5], ["Si", "1d", 0, 0, 0.5], ["Si", "2g", 0, 0.5, 0.8585]], "relaxed_in": "r²SCAN", "starting_structure": "a calculated one from the Alexandria database"}, "ground_state": {"method": "r²SCAN", "program": "our DFT code", "energy_above_hull_meV_per_atom": 70, "magnetic_order": "none"}, "notes_on_the_results": {"notes": ["Within 1.5 eV of the Fermi level the density of states, per eV and atom and averaged over about 0.1 eV, is highest (0.79) at −0.60 eV. Within 1.5 eV of the Fermi level it is lowest (0.26) at +1.25 eV."]}, "run_times": {"this_property": ["Our DFT code, r²SCAN single point with density of states (10 atoms, 324 k-points, 1,792-point k-mesh for the density of states): 27 s on 16 vCPUs (AMD EPYC)."]}}